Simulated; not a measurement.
{"formula": "BaLaSi2", "space_group": "Cmcm", "property": "relaxed structure and formation energy", "method": {"name": "r²SCAN", "program": "dft", "known_error": "On alloys and other crystals with few anions or none in our tests, it missed measured formation enthalpies by 0.05 eV per atom and volumes by 1.5% on average. Its competing phases and elements may have used any of our builds. Put on one zero, their energies agreed within 0.13 meV per atom in nine of ten, but about one magnetic run in fifty ended in another state."}, "notes": ["A learned potential took the relaxation's first steps, and DFT finished it. No distortion of lower symmetry was looked for, except any that an order of spins or orbitals brings, so the crystal may be unstable against one.", "The hull is built from a list of measured and predicted phases of these elements, in the same method. Most of those were relaxed by a learned potential and then loosely by DFT, which in a few left the potential's cell as it was.", "The states at the Fermi level are averaged over about 0.1 eV.", "The formation energy is relative to bcc Ba, double hcp La and diamond Si.", "Our list of phases has no other structure of this formula, so none was compared."], "caution": "Some of these results are doubtful; see the notes after them.", "values": {"formation_energy_eV_per_atom": -0.689, "energy_above_hull_meV_per_atom": 0, "cohesive_energy_eV_per_atom": 4.51, "band_gap_eV": 0.0, "states_at_fermi_level_per_eV_per_atom": 0.2, "unenhanced_sommerfeld_coefficient_mJ_per_K2_per_mol_of_atoms": 0.46, "density_g_per_cm3": 4.65, "volume_Å3_per_atom": 29.68, "magnetic_order": "antiferromagnetic", "kind_of_order_is_decided_in_this_method": true, "net_moment_μB_per_formula_unit": 0.0, "dimensions_of_bonding": 3, "is_polar": false, "nearest_neighbours_Å": {"Si–Si": 2.43, "La–Si": 3.2, "Ba–Si": 3.44}, "neighbours": {"Ba": "6 Si (4 at 3.44 and 2 at 3.76 Å), 5 La (1 at 4.07, 2 at 4.18 and 2 at 4.27 Å) and 4 Ba at 4.19 Å", "La": "8 Si (4 at 3.20 and 4 at 3.21 Å), 2 La at 3.68 Å and 5 Ba (1 at 4.07, 2 at 4.18 and 2 at 4.27 Å)", "Si": "2 Si at 2.43 and 2.44 Å (113° apart), 4 La (2 at 3.20 and 2 at 3.21 Å) and 3 Ba (2 at 3.44 and 1 at 3.76 Å)"}, "lowest_mixture_of_other_formulas": [{"formula": "BaSi", "space_group": "Cmcm", "share_of_atoms": 0.5, "formation_energy_eV_per_atom": -0.531, "structure_is_from": "the Materials Project"}, {"formula": "LaSi", "space_group": "Cmcm", "share_of_atoms": 0.5, "formation_energy_eV_per_atom": -0.809, "structure_is_from": "the Materials Project"}], "energy_above_that_mixture_meV_per_atom": -19}, "structure": {"cell": {"a": 4.662, "b": 15.072, "c": 6.759}, "sites": [["Ba", "4c", 0, 0.2216, 0.25], ["La", "4c", 0, 0.9518, 0.25], ["Si", "8f", 0, 0.4258, 0.5692]], "relaxed_in": "r²SCAN", "before_relaxation": {"source": "a calculated one from the Materials Project", "space_group": "Cmcm", "cell": {"a": 4.671, "b": 15.108, "c": 6.751}, "sites": [["Ba", "4c", 0, 0.2216, 0.25], ["La", "4c", 0, 0.9524, 0.25], ["Si", "8f", 0, 0.4258, 0.569]]}}, "notes_on_the_results": {"notes": ["The relaxed crystal is itself among the listed phases, one from the Materials Project, and the Materials Project or the COD lists a sample in its space group.", "Only some starts reach its moments, and DFT often gives such a metal moments that the real one lacks, so this one's may not be real.", "It has no gap, as the valence and conduction bands overlap, by at least 0.48 eV."]}, "run_times": {"relaxation_and_ground_state": ["r²SCAN single point, 10 runs: from 8 s (8 atoms, 48 k-points, spin-polarised) to 71 s (16 atoms, 192 k-points, spin-polarised) on 4 vCPUs, summing to 5.3 min.", "r²SCAN single point, 4 runs: from 6 s (8 atoms, 384 k-points) to 16 s (16 atoms, 96 k-points, spin-polarised, light settings) on 16 vCPUs, summing to 51 s.", "r²SCAN relaxation, 2 runs (spin-polarised): 9 s (8 atoms, 162 k-points, 6 steps) and 44 s (16 atoms, 192 k-points, 4 steps) on 16 vCPUs (AMD EPYC).", "r²SCAN relaxation (8 atoms, 162 k-points, 5 steps): 8 s on 4 vCPUs (AMD EPYC 9R05).", "r²SCAN single point with band energies, 3 runs (16 atoms, 192 k-points, spin-polarised): from 31 s (bands at 45 k-points) to 3.2 min (bands at 301 k-points) on 16 vCPUs (AMD EPYC), summing to 4.3 min.", "Together these used 2.0 vCPU-hours."]}}